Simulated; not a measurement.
{"formula": "C7H6N2O8", "space_group": "C2", "property": "relaxed structure and formation energy", "method": {"name": "r²SCAN+rVV10", "program": "dft", "known_error": "On molecular and organic crystals with hydrogen in our tests, none with a Hubbard U, it put 14 formation energies 0.1 eV per atom below their measured enthalpies, and made volumes 5% too small, on average. Its competing phases and elements may have used any of our builds. Put on one zero, their energies agreed within 0.13 meV per atom in nine of ten, but about one magnetic run in fifty ended in another state."}, "notes": ["The hull is built from a list of measured and predicted phases of these elements, in the same method. Most of those were relaxed by a learned potential and then loosely by DFT, which in a few left the potential's cell as it was.", "The formation energy leaves out zero-point energy, which matters with so much hydrogen.", "The cohesive energy is relative to free atoms, and not to free molecules.", "An organic compound can lie far above the hull and still keep, since its bonds change only over high barriers.", "The groups are judged by their atoms' distances, and leave out bonds to metals.", "A label such as C1 counts that element's sites, in the structure's order.", "The formation energy is relative to graphite, H₂ molecules, O₂ molecules and N₂ molecules.", "Our list of phases has no other structure of this formula, so none was compared.", "In a crystal of molecules, the gap in r²SCAN+rVV10 was typically 35 to 45% narrower than by G₀W₀ in our tests."], "values": {"formation_energy_eV_per_atom": -0.479, "energy_above_hull_meV_per_atom": 425, "cohesive_energy_eV_per_atom": 4.84, "band_gap_eV": 2.46, "gap_is_direct": false, "least_direct_gap_eV": 2.64, "density_g_per_cm3": 1.88, "volume_Å3_per_atom": 9.44, "magnetic_order": "none", "covalent_groups_of_non_metals_per_formula_unit": {"C7H4N2O7": 1, "H2O": 1}, "dimensions_of_bonding": 0, "is_polar": true, "nearest_neighbours_Å": {"H–O": 0.97, "C–H": 1.08, "O–N": 1.22, "C–O": 1.24, "C–C": 1.38}, "neighbours": {"C1 and C4": "2 C at 1.38 to 1.42 Å and 1 N at 1.44 to 1.45 Å", "C2 and C3": "1 H at 1.08 Å and 2 C at 1.38 to 1.39 Å (C–C–C 119 to 120°)", "C5": "3 C (1 at 1.38, 1 at 1.42 and 1 at 1.48 Å)", "C6": "1 O at 1.31 Å and 2 C at 1.42 Å", "C7": "2 O at 1.24 and 1.29 Å (125° apart) and 1 C at 1.48 Å", "H1 and H2": "1 C at 1.08 Å", "H3 and H6": "1 O at 0.97 to 0.98 Å, facing 1 O at 1.80 to 1.97 Å (O–H···O 163 to 174°)", "H4": "1 O at 1.05 Å, facing 1 O at 1.44 Å (O–H···O 175°)", "H5": "1 O at 1.02 Å, facing 1 O at 1.54 Å (O–H···O 153°)", "O1, O2, O3 and O4": "1 N at 1.22 to 1.23 Å", "O5 and O7": "1 H at 1.02 to 1.05 Å and 1 C at 1.29 to 1.31 Å", "O6": "2 H at 0.97 and 0.98 Å (108° apart)", "O8": "1 C at 1.24 Å", "N1 and N2": "2 O at 1.22 to 1.23 Å (123 to 124° apart) and 1 C at 1.44 to 1.45 Å"}, "lowest_mixture_of_other_formulas": [{"formula": "NH4HCO3", "space_group": "Pccn", "share_of_atoms": 0.435, "formation_energy_eV_per_atom": -0.965, "structure_is_from": "the Materials Project"}, {"formula": "CO2", "space_group": "Pa-3", "share_of_atoms": 0.261, "formation_energy_eV_per_atom": -1.384, "structure_is_from": "the Materials Project"}, {"formula": "C3H3O3N3", "space_group": "C2/c", "share_of_atoms": 0.174, "formation_energy_eV_per_atom": -0.711, "structure_is_from": "the Materials Project"}, {"formula": "C", "share_of_atoms": 0.13}], "energy_above_that_mixture_meV_per_atom": 425}, "measured": ["Measured at an unlisted temperature: a = 16.487 Å, b = 5.820 Å, c = 12.357 Å and β = 126.66° (Journal of the Chemical Society, Perkin Transactions 2, 1999; COD 7213060). The relaxed volume is 8.6% smaller. In the measured cell, the relaxed fractional coordinates put every atom but H within 0.16 Å of its measured place, and every H within 0.30 Å. A measured place of H is often rough, above all where it was found with X-rays, which hardly see H and put it too near the atom that it is bonded to. One C atom's 2 nearest C in the measured crystal lie at a mean of 1.39 Å, and in the relaxed one the same atoms lie at a mean of 1.42 Å. Either the calculation or the measurement may be at fault, since published coordinates are often much less sure than the cell.", "Measured: volume 10.34 Å³/atom (293 K, diffraction)."], "structure": {"cell": {"a": 15.875, "b": 5.727, "c": 12.238, "beta": 128.65}, "sites": [["C", "4c", 0.0234, 0, 0.2459], ["C", "4c", 0.0372, 0.8676, 0.3507], ["C", "4c", 0.0712, 0.9385, 0.1862], ["C", "4c", 0.0976, 0.6652, 0.393], ["C", "4c", 0.1299, 0.7349, 0.2265], ["C", "4c", 0.1449, 0.591, 0.332], ["C", "4c", 0.1738, 0.6572, 0.1561], ["H", "4c", 0.0017, 0.9209, 0.3985], ["H", "4c", 0.0622, 0.0493, 0.1081], ["H", "4c", 0.1706, 0.5455, 0.8522], ["H", "4c", 0.1798, 0.7323, 0.0039], ["H", "4c", 0.2277, 0.392, 0.3132], ["H", "4c", 0.2338, 0.7821, 0.8854], ["O", "4c", 0.0474, 0.3281, 0.8917], ["O", "4c", 0.0886, 0.2588, 0.7561], ["O", "4c", 0.1177, 0.6473, 0.5956], ["O", "4c", 0.133, 0.3254, 0.5162], ["O", "4c", 0.1527, 0.7934, 0.0578], ["O", "4c", 0.2131, 0.6652, 0.9229], ["O", "4c", 0.2029, 0.4004, 0.3725], ["O", "4c", 0.2248, 0.4706, 0.1906], ["N", "4c", 0.0418, 0.2085, 0.804], ["N", "4c", 0.117, 0.5357, 0.5091]], "relaxed_in": "r²SCAN+rVV10", "before_relaxation": {"source": "a measured one from the Crystallography Open Database", "space_group": "C2", "cell": {"a": 16.487, "b": 5.82, "c": 12.357, "beta": 126.66}, "sites": [["C", "4c", 0.0283, 0, 0.2492], ["C", "4c", 0.0432, 0.8692, 0.3538], ["C", "4c", 0.072, 0.9329, 0.1867], ["C", "4c", 0.1019, 0.6712, 0.396], ["C", "4c", 0.1307, 0.7349, 0.229], ["C", "4c", 0.1456, 0.6041, 0.3336], ["C", "4c", 0.1721, 0.6582, 0.1565], ["H", "4c", 0.014, 0.9141, 0.3956], ["H", "4c", 0.062, 0.0204, 0.1167], ["H", "4c", 0.169, 0.5836, 0.849], ["H", "4c", 0.1712, 0.7366, 0.0188], ["H", "4c", 0.2219, 0.3908, 0.3293], ["H", "4c", 0.227, 0.7666, 0.889], ["O", "4c", 0.0427, 0.3163, 0.8868], ["O", "4c", 0.0807, 0.2463, 0.7514], ["O", "4c", 0.1207, 0.66, 0.5952], ["O", "4c", 0.1324, 0.3433, 0.5164], ["O", "4c", 0.1513, 0.7945, 0.0596], ["O", "4c", 0.2023, 0.674, 0.911], ["O", "4c", 0.2028, 0.4141, 0.3763], ["O", "4c", 0.2204, 0.4795, 0.1872], ["N", "4c", 0.0364, 0.1998, 0.7995], ["N", "4c", 0.1195, 0.5498, 0.5108]]}}, "notes_on_the_results": {"notes": ["DFT reaches this structure both by itself and after a learned potential has taken the relaxation's first steps. No distortion of lower symmetry was looked for, except any that an order of spins or orbitals brings, so the crystal may be unstable against one.", "Its volume ends 9% smaller than in the measured structure from which it began. The calculation leaves out thermal and zero-point expansion.", "The strongest bonds, judged by their lengths, form separate C₇H₄O₇N₂ and H₂O groups, and the shortest contact between those is H–O at 1.44 Å. Between atoms other than H it is O–O at 2.48 Å.", "No moments survive from a start with parallel spins.", "The band gap is indirect, from the zone-boundary point k = (1, 0, 0) to a point near k = (0, 0.39, 0). The least direct gap lies at Γ. Here k is in the reciprocal axes of the conventional cell."]}, "run_times": {"relaxation_and_ground_state": ["The learned potential PET-MAD, first guess at the structure, which DFT may not use (46 atoms): 29 s on 4 vCPUs (AMD EPYC).", "r²SCAN+rVV10 single point, 2 runs (46 atoms, 24 k-points, spin-polarised): 14 to 17 s each on 16 vCPUs (AMD EPYC).", "r²SCAN+rVV10 relaxation, 5 runs (46 atoms): from 10 s (24 k-points, 2 steps) to 38 s (24 k-points, 12 steps) on 16 vCPUs, summing to 1.9 min.", "r²SCAN+rVV10 single point with band energies, 2 runs (46 atoms, 24 k-points): 22 s (bands at 42 k-points) and 28 s (bands at 66 k-points) on 16 vCPUs.", "Together these used 54 vCPU-minutes."]}}